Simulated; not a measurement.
{"formula": "Cs4AtBr3", "space_group": "Cmmm", "property": "electric field gradients and quadrupole couplings", "method": {"name": "r²SCAN+rVV10", "program": "dft", "known_error": "In our tests on 74 crystals, 83 quadrupole couplings of various elements lay typically 10% from the measured ones, and within 25% four times in five, though small ones can be far off."}, "notes": ["The gradients are for atoms at rest. Vzz is the tensor's principal value of largest size. A coupling is the size of eQVzz/h, for the isotope's tabulated quadrupole moment Q (Stone, IAEA, INDC(NDS)-0833, 2021). A site's number counts its element's sites in the structure's order.", "Spin–orbit coupling is left out, which can move the gradients at and beside At. In our tests it moved some heavy elements' by next to nothing, and Bi's in Bi₂Se₃ by over half.", "We haven't compared a gradient at At with measurement, so the known error doesn't cover it.", "The remaining notes are on the crystal's structure and ground state.", "Nearly all the compounds of At from which the hull is built are copies of like elements' compounds, so a missing competing phase is likelier than usual.", "Spin–orbit coupling, left out unless a result names it, is strong in At. In our r²SCAN tests it raised four astatides' formation energies by 0.2 eV per At atom, lowered KAtF₄'s by as much, and narrowed the astatides' gaps by up to 0.9 eV.", "The gap in r²SCAN+rVV10 is typically 20 to 30% too narrow, by our tests.", "With spin–orbit coupling a gap in r²SCAN+rVV10 is usually too narrow, so it needn't be nearer the real one than the gap without."], "caution": "Some of these results are doubtful; see the notes after them.", "structure": {"cell": {"a": 10.431, "b": 14.766, "c": 5.223}, "sites": [["Cs", "4g", 0.2336, 0, 0], ["Cs", "4j", 0, 0.2422, 0.5], ["At", "2c", 0.5, 0, 0.5], ["Br", "2d", 0, 0, 0.5], ["Br", "4e", 0.25, 0.25, 0]], "relaxed_in": "r²SCAN+rVV10", "starting_structure": "a guess, made by putting other elements into another crystal's structure, with its cell estimated from like compounds, by learned potentials and a fit to DFT's volumes"}, "values": {"sites": {"Cs1": {"Vzz_1e21_V_per_m2": 1.01, "asymmetry": 0.69, "isotope": "133Cs", "quadrupole_coupling_size_MHz": 0.084, "highest_NQR_line_MHz": 0.017}, "Cs2": {"Vzz_1e21_V_per_m2": -0.95, "asymmetry": 0.09, "isotope": "133Cs", "quadrupole_coupling_size_MHz": 0.079, "highest_NQR_line_MHz": 0.017}, "At": {"Vzz_1e21_V_per_m2": 2.38, "asymmetry": 0.77}, "Br1": {"Vzz_1e21_V_per_m2": -0.51, "asymmetry": 0.98, "isotope": "79Br", "quadrupole_coupling_size_MHz": 3.83, "highest_NQR_line_MHz": 2.2}, "Br2": {"Vzz_1e21_V_per_m2": 0.92, "asymmetry": 0.92, "Vzz_axis": "at 41° to its shortest bond (to Cs)", "isotope": "79Br", "quadrupole_coupling_size_MHz": 6.9, "highest_NQR_line_MHz": 3.91}}}, "ground_state": {"method": "r²SCAN+rVV10", "program": "dft", "energy_above_hull_meV_per_atom": 54, "magnetic_order": "none"}, "notes_on_the_results": {"notes": ["By Löwdin's projections, Br1's p orbital along the axis of Vzz holds 1.82 electrons, and the two across it 1.81 each on average; Br2's p orbital along the axis of Vzz holds 1.82 electrons, and the two across it 1.83 each on average. These counts move charge from anions to cations, so they compare only between sites with like neighbours, and to about 0.03 electron. In our tests an imbalance of under 0.2 electron followed the gradient poorly.", "Where the asymmetry is near 1, Vzz's sign and axis say little."]}, "run_times": {"this_property": ["r²SCAN+rVV10 single point with electric field gradients (8 atoms, 96 k-points): 15 s on 4 vCPUs (AMD EPYC).", "r²SCAN+rVV10 single point (8 atoms, 96 k-points): 16 s on 4 vCPUs (AMD EPYC).", "Together these used 2.1 vCPU-minutes."]}}